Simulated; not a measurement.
{"formula": "Sr4Rh2Zn3", "space_group": "C2/m", "property": "plasma frequency and Fermi velocity", "method": {"name": "r²SCAN", "program": "The DFT code and BoltzTraP2 26.3.1", "known_error": "In our tests on 28 metals, its plasma frequencies missed the measured ones by 13% in the median and were mostly too high, most of all in the magnets Fe and FeSn, at 1.7 and 2.6 times the measured."}, "notes": ["BoltzTraP2 interpolated the bands from 648 irreducible k-points. The sums over the Fermi surface are at 300 K, without spin–orbit coupling. The plasma frequency is Drude's, unscreened. All electrons are taken to have one mean free path λ, which isn't calculated. Correlations that make electrons heavier are left out."], "values": {"plasma_frequency_eV": 2.94, "rms_fermi_velocity_1e5_m_per_s": 4.02, "resistivity_times_mean_free_path_1e-16_ohm_m2": 24.7, "lowest_plasma_frequency_eV": 2.44, "highest_plasma_frequency_eV": 3.25, "resistivity_times_mean_free_path_along_best_axis_1e-16_ohm_m2": 21.2, "resistivity_times_mean_free_path_along_worst_axis_1e-16_ohm_m2": 34.2}, "structure": {"cell": {"a": 16.585, "b": 4.107, "c": 7.562, "beta": 110.09}, "sites": [["Sr", "4i", 0.2304, 0, 0.1897], ["Sr", "4i", 0.4285, 0, 0.6302], ["Rh", "4i", 0.4125, 0, 0.0477], ["Zn", "2a", 0, 0, 0], ["Zn", "4i", 0.0968, 0, 0.7649]], "relaxed_in": "r²SCAN", "starting_structure": "a calculated one from the Alexandria database"}, "ground_state": {"method": "r²SCAN", "program": "dft", "energy_above_hull_meV_per_atom": 36, "magnetic_order": "none"}, "notes_on_the_results": {"notes": ["The plasma frequency is 3.25 eV along b, 3.08 at 9° from c and 2.44 at 9° from the normal to the bc plane, with a root mean square of 2.94. On their own k-mesh, these sums have 0.55 states per eV and atom at the Fermi level.", "The resistivity times λ is 21.2 × 10⁻¹⁶ Ω m² along b, 22.1 at 9° from the normal to the ab plane and 34.2 at 9° from a, with a harmonic mean of 24.7."]}, "run_times": {"this_property": ["r²SCAN single point with band energies, 5 runs (9 atoms, 200 k-points): from 14 s (bands at 112 k-points) to 22 s (bands at 648 k-points) on 16 vCPUs (AMD EPYC), summing to 86 s.", "BoltzTraP2, band interpolation and Boltzmann transport, 3 runs (9 atoms): from 3 s (5 bands, 112 irreducible k-points) to 4 s (5 bands, 648 irreducible k-points) on 4 vCPUs (AMD EPYC), summing to 10 s.", "Together these used 24 vCPU-minutes."]}}